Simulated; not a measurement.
{"formula": "Fr2MnBr6", "space_group": "Fm-3m", "property": "magnetic ground state among collinear orders", "method": {"name": "r²SCAN+U+rVV10 (U = 1.7 eV on Mn)", "program": "dft", "known_error": "On oxides and halides with a U in our tests, it told rightly whether a magnet has a net moment or is an antiferromagnet in 158 of 184, missed measured ordered moments by 0.3 μB on average, and gave an order to 10 of 11 that really have none."}, "notes": ["The moments are spins alone, and a site's is that within a sphere whose radius is about 0.4 of its atom's shortest bond.", "The values with spin–orbit coupling rest on a further run, with no atom moved and the spins started along c. All the others leave it out.", "Nearly all the compounds of Fr from which the hull is built are copies of like elements' compounds, so a missing competing phase is likelier than usual.", "In our tests on five chlorides and bromides, the gap in r²SCAN with a U was up to 1.5 eV too narrow."], "caution": "Some of these results are doubtful; see the notes after them.", "structure": {"cell": {"a": 10.704}, "sites": [["Fr", "8c", 0.25, 0.25, 0.25], ["Mn", "4a", 0, 0, 0], ["Br", "24e", 0.2326, 0, 0]], "relaxed_in": "r²SCAN+U+rVV10 (U = 1.7 eV on Mn)", "starting_structure": "a guess, made by putting other elements into another crystal's structure, with its cell estimated from like compounds, by learned potentials and a fit to DFT's volumes"}, "values": {"magnetic_order": "antiferromagnetic", "kind_of_order_is_decided_in_this_method": true, "net_moment_μB_per_formula_unit": 0.0, "site_moments_μB": {"Mn": [3.57, -3.57], "Br": [0.09, -0.09]}, "with_spin_orbit": {"sizes_of_spin_moments_μB": {"Mn": 3.58}}, "without_it_on_the_same_k_points": {"sizes_of_spin_moments_μB": {"Mn": 3.57}}, "list_of_orders": [{"order": "the ground state's order (spins opposed in half of the Mn–Mn pairs at 7.57 Å)", "energy_meV_per_magnetic_atom": -4.0}, {"order": "spins opposed in 2/3 of the Mn–Mn pairs at 7.57 Å", "energy_meV_per_magnetic_atom": -3.9}, {"order": "parallel spins", "energy_meV_per_magnetic_atom": 0}]}, "ground_state": {"method": "r²SCAN+U+rVV10", "program": "dft", "energy_above_hull_meV_per_atom": 34}, "notes_on_the_results": {"notes": ["By their coarse meshes of k-points, the list's energies can be several meV off.", "Spins are opposed in half of the Mn–Mn pairs at 7.57 Å and in all at 10.70 Å. The spins form alternating (111) layers, 6.2 Å apart. With its spins parallel, the net moment is 3.00 μB per formula unit, which counts the spin outside the spheres too.", "This is the lowest state found from three collinear starts. The list's distances and energies, per Mn, are from rougher runs with fewer k-points, on the structure relaxed from parallel spins. With the full k-points, and relaxed only where that promised a gain, this state lies 3.9 meV per Mn below parallel spins. Relaxing this order promised next to no gain, so its structure is the one to which the parallel start relaxed."]}}